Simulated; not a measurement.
{"formula": "BaAc2ZnO5", "space_group": "I4/mcm", "property": "orbital make-up of the electronic states", "method": {"name": "r²SCAN, with Löwdin's projections of the states", "program": "our DFT code", "known_error": "In our tests on 61 crystals, our DFT code and VASP agreed within 0.05 eV on a centre and 1 point on a share nine times in ten, but another choice of orbitals often changes a share by 10 to 60% of itself, and typically moves a centre by 0.1 eV, or by 0.3 for an early metal's d and 0.7 for a metal's p."}, "notes": ["Our DFT code projects the states on free atoms' orbitals, made orthogonal by Löwdin's method, and our own script averages over energy, so counts and shares are approximate.", "A shell's centre is the mean energy of the middle 80% of its filled states, over all its element's atoms, and its marks are the means around their 10% and 90% points. Its count includes its share of the bonds, so a formally empty shell has one too.", "What a shell has below the lowest energy that is counted, as in the 2s bands of N, O and F, is left out, so its count can be short.", "In our tests against measurement (in arXiv:1505.05245 and arXiv:2007.11150), r²SCAN put the d states of Zn and Cd 1.6 to 3.2 eV too high.", "Energies are from the valence-band top, and states are counted down to −12 eV, or −17 for Ba 5p and Zn 3d. A shell may have gaps between its marks, so its centre is a mean and needn't be a level. Weight in a distant band can pull a mark far out, and the centre too.", "The shares of the highest filled and the lowest empty state are means over any states that are degenerate with them. Those within 0.3 eV can differ, since a flatter band nearby can outweigh that state.", "The rest of the states lies in shells that aren't named, such as most elements' outer s, or in no orbital, as between the atoms. Most metals' empty p shells aren't projected on, so their neighbours' counts and shares take in part of that weight.", "The empty d shell of Ba is projected on for the shares, and not for the counts.", "The d shells of Ba and Ac are wide enough to take in part of the neighbours' states, so their weight in the filled states can be too high.", "The f shell of Ac is empty in the free atom, so its count is mixed in from other states, and its weight in the filled states depends much on the projection.", "r²SCAN puts the empty f levels of Ac too low, so their share of the lowest empty states can be too high.", "These states are calculated without spin–orbit coupling, which would split Ba 5p.", "The remaining notes are on the crystal's structure and ground state.", "The gap in r²SCAN is typically 20 to 30% too narrow, by our tests."], "structure": {"cell": {"a": 7.132, "c": 11.664}, "sites": [["Ba", "4a", 0, 0, 0.25], ["Zn", "4b", 0, 0.5, 0.25], ["Ac", "8h", 0.1738, 0.6738, 0], ["O", "4c", 0, 0, 0], ["O", "16l", 0.1437, 0.6437, 0.3635]], "relaxed_in": "r²SCAN", "starting_structure": "a calculated one from the Alexandria database"}, "values": {"filled_shells": {"Ba 5p": {"electrons_per_atom": 5.9, "centre_eV": -11.38, "lower_mark_eV": -11.6, "upper_mark_eV": -11.2}, "Zn 3d": {"electrons_per_atom": 9.9, "centre_eV": -4.76, "lower_mark_eV": -5.0, "upper_mark_eV": -2.4}, "Ac 6d": {"electrons_per_atom": 1.1, "centre_eV": -2.19, "lower_mark_eV": -4.8, "upper_mark_eV": -0.9}, "Ac 5f": {"electrons_per_atom": 0.5, "centre_eV": -1.65, "lower_mark_eV": -4.7, "upper_mark_eV": -0.5}, "O 2p": {"electrons_per_atom": 5.0, "centre_eV": -1.56, "lower_mark_eV": -3.6, "upper_mark_eV": -0.5}}, "shares_within_0.3_eV_of_the_valence_band_top_percent": {"O 2p": 83, "Zn 3d": 8, "Ac 5f": 2, "Ac 6d": 1, "Ba 5d": 1, "the rest": 5}, "shares_within_0.3_eV_of_the_conduction_band_bottom_percent": {"Ac 6d": 53, "Ba 5d": 20, "O 2p": 7, "Ac 5f": 7, "the rest": 14}, "shares_of_the_highest_filled_state_percent": {"O 2p": 86, "Zn 3d": 7, "Ac 5f": 2, "the rest": 4}, "shares_of_the_lowest_empty_state_percent": {"Ac 6d": 59, "Ba 5d": 21, "Ac 5f": 7, "O 2p": 5, "the rest": 8}}, "ground_state": {"method": "r²SCAN", "program": "our DFT code", "energy_above_hull_meV_per_atom": 0, "magnetic_order": "none"}, "notes_on_the_results": {"notes": ["The highest energy at which Ba 5p holds most of the states is −11.20 eV, and the next band begins 6.10 eV above that."]}, "run_times": {"this_property": ["Our DFT code, r²SCAN single point with density of states, 2 runs (18 atoms, 5×5×5 k-mesh, 10×10×10 k-mesh for the density of states): 54 to 55 s each on 16 vCPUs (Intel Xeon).", "Of these, the runs added for the analysis of the shells (methods run: r²SCAN) used 15 vCPU-minutes.", "Of these, the runs added for the analysis of the band edges (methods run: r²SCAN) used 14 vCPU-minutes.", "A calculation may also rest on runs that weren't added for it."]}}